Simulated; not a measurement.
{"formula": "Bi2ZnTiO6", "space_group": "Cm", "property": "spin–orbit splittings at the band edges", "method": {"name": "r²SCAN with spin–orbit coupling", "program": "our DFT code", "known_error": "In our tests on 11 semiconductors with no atom heavier than tellurium, r²SCAN's split-off energies were typically 5% under the measured ones (in Carrier and Wei, arXiv:cond-mat/0403409), while its gaps are usually too narrow, and its spin splittings have had only one test against measurement (Sakano et al., arXiv:1205.3005)."}, "notes": ["The bands, and so the gap, were made self-consistent with spin–orbit coupling, with no atom moved.", "Coordinates of k are in the reciprocal axes of the conventional cell.", "The remaining notes are on the crystal's structure and ground state.", "The gap in r²SCAN+rVV10 is typically 20 to 30% too narrow, by our tests.", "With spin–orbit coupling a gap in r²SCAN+rVV10 is usually too narrow, so it needn't be nearer the real one than the gap without."], "caution": "Some of these results are doubtful; see the notes after them.", "values": {"r²SCAN_gap_without_the_coupling_eV": 1.59, "r²SCAN_gap_with_the_coupling_eV": 1.39, "valence_top_at": "near k = (1, 0, −0.04)", "conduction_bottom_at": "near k = (0.04, 0.01, −0.02)", "valence_spin_splitting_meV": 0, "valence_spin_splitting_coefficient_α_eV_Å": "under 0.05", "conduction_spin_splitting_meV": 66, "conduction_spin_splitting_coefficient_α_eV_Å": 0.77}, "structure": {"cell": {"a": 5.399, "b": 5.348, "c": 9.383, "beta": 90.9}, "sites": [["Bi", "2a", 0, 0, 0], ["Bi", "2a", 0.0687, 0, 0.534], ["Zn", "2a", 0.4972, 0, 0.7973], ["Ti", "2a", 0.4981, 0, 0.3105], ["O", "2a", 0.4568, 0, 0.5896], ["O", "2a", 0.4982, 0, 0.1291], ["O", "4b", 0.2289, 0.2408, 0.3674], ["O", "4b", 0.2452, 0.2496, 0.8741]], "relaxed_in": "r²SCAN+rVV10", "starting_structure": "a calculated one from the Materials Project"}, "ground_state": {"method": "r²SCAN+rVV10", "program": "our DFT code", "energy_above_hull_meV_per_atom": 41, "magnetic_order": "none"}, "notes_on_the_results": {"notes": ["r²SCAN's gap with the coupling, 1.39 eV, is well under HSE06's with spin–orbit coupling, 2.42, which can make the spin splittings many times too large.", "Without the coupling, neither edge is a threefold level that lies clear of the other bands, so no split-off energy is given.", "Spins at the valence edge: the band's two branches lie within 1 meV of each other. Near the zone-boundary point k = (1, 0, 0) they have no splitting that is linear in k, or one with a coefficient under 0.05 eV Å.", "Spins at the conduction edge: the band's two branches lie 66 meV apart. The edge lies 0.045 Å⁻¹ from Γ, where time reversal makes them meet, and 17 meV lower than the band there. Near Γ they part by 2αk, with a linear coefficient α of 0.77 eV Å across [2 0 3] and next to nothing along it. The spins circle round the point at right angles to k, in Rashba's pattern. Their component along any one axis makes up at most 52% of their squared length, with each direction of k weighted by its splitting squared.", "The remaining notes are on the crystal's structure and ground state.", "Only estimates put some other structures of this formula higher, so one may still be lower. They rest partly on a stored DFT result in VASP's r²SCAN+rVV10, shifted by a fit to the scale of our DFT code's r²SCAN+rVV10, and partly on structures that a learned potential relaxed, and DFT didn't."]}, "run_times": {"this_property": ["Our DFT code, r²SCAN single point, 2 runs (10 atoms): 15 s (72 k-points) and 39 s (288 k-points) on 4 vCPUs (Intel Xeon).", "Our DFT code, r²SCAN single point with band energies, 2 runs (10 atoms, 72 k-points): 18 s (bands at 11 k-points) and 45 s (bands at 133 k-points) on 4 vCPUs (Intel Xeon).", "Our DFT code, r²SCAN+SOC single point with band energies (10 atoms, 72 k-points, with a search for the band edges): 1.8 min on 16 vCPUs (Intel Xeon).", "Together these used 36 vCPU-minutes."]}}